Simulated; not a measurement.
{"formula": "BaO", "space_group": "Fm-3m", "property": "the electronic permittivity and Born charges in a chosen functional, on the same structure", "method": {"name": "the electrons' response, starting from the crystal as relaxed in r²SCAN", "program": "our DFT code", "settings": {"functional": "hse06"}, "run_in": "HSE06", "as_run": ["Our DFT code calculated the response to a field by perturbation theory in HSE06, on the structure from r²SCAN."], "by_quantity": ["birefringence: HSE06, on the structure from r²SCAN, of the electrons alone, at long wavelengths; in size", "electronic permittivity: HSE06, on the structure from r²SCAN", "refractive index: HSE06, on the structure from r²SCAN, of the electrons alone, at long wavelengths"], "in_general": "Perturbation theory in the chosen functional, with no U, gives the electrons' response to a uniform field, with local fields and exchange and correlation. The structure and magnetic order stay the ground state's, so a difference between functionals is the electrons' alone. Against about 20 crystals' measurements, the mean permittivity in PBEsol was typically 10% high, in r²SCAN 4% high and in HSE06 2% off, more at narrow gaps. Our DFT code, or in a repeat VASP, gives the permittivity and the Born charges, and our own scripts impose the crystal's symmetry and the charges' sum rule, and take square roots for the indices."}, "notes": ["Our DFT code calculated the response to a field by perturbation theory in HSE06, on the structure from r²SCAN."], "values": {"electronic_permittivity_in_HSE06": 3.67, "refractive_index_in_HSE06": 1.916, "birefringence_in_HSE06": 0}, "structure": {"cell": {"a": 5.544}, "sites": [["Ba", "4a", 0, 0, 0], ["O", "4b", 0.5, 0.5, 0.5]], "relaxed_in": "r²SCAN", "starting_structure": "a measured one from the Crystallography Open Database"}, "notes_on_the_results": {"notes": ["Electronic permittivity ε∞, with the ions held: 3.67. Well below the gap and above the vibrations, the mean gives a refractive index of 1.916.", "Born charges in e, as means over directions: Ba +2.67, O −2.67."]}, "run_times": {"this_calculation": ["Our DFT code, HSE06 single point (2 atoms, 5×5×5 k-mesh): 3 s on 16 vCPUs (Intel Xeon).", "Our DFT code, HSE06 DFPT permittivity and Born charges with their ground state (2 atoms, 5×5×5 k-mesh, 6×6×6 k-mesh for the field's response in a reduced basis, 3×3×3 k-mesh for the exact exchange in that response): 13 s on 16 vCPUs (Intel Xeon).", "Together these used 4.3 vCPU-minutes."]}}